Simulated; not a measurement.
{"material": "amorphous Ge₃₄Se₃₀Te₂₆S₁₀", "nominal_atomic_percent": {"Ge": 34.0, "S": 10.0, "Se": 30.0, "Te": 26.0}, "how_its_cells_were_made": "A learned potential (a NEP) cooled 6 melts of about 100 atoms (starting temperature 1200 K) at 0.7 K/ps, under 0.3 GPa, and another, PET-MAD, annealed them. VASP, in r²SCAN+rVV10 without spin, then relaxed each glass's atoms and volume at 0 K. The melts were cooled under a load, which was chosen to bring six trial glasses near their measured densities. So fast a quench leaves more disorder than a real glass has, and the composition may really crystallise or unmix.", "cell": "Number 3 of 6. One cell's values scatter about the glass's.", "atoms_in_the_cell": {"Ge": 34, "S": 10, "Se": 30, "Te": 26}, "structure": {"method": "A learned potential's quench, last relaxed in r²SCAN+rVV10 by our DFT code.", "cubic_cell_side_angstrom": 14.604, "positions_angstrom": {"Ge": [[3.69, 3.62, 13.63], [1.47, 10.22, 9.78], [8.6, 9.17, 8.15], [13.79, 13.04, 11.62], [14.26, 8.57, 6.99], [5.98, 0.56, 6.76], [14.05, 1.46, 4.83], [1.42, 11.08, 13.4], [0.23, 4.77, 12.66], [1.49, 13.67, 3.39], [2.05, 10.41, 2.08], [3.75, 2.23, 9.68], [0.75, 7.72, 12.25], [8.31, 5.39, 12.76], [7.87, 10.75, 14.28], [7.98, 13.23, 13.86], [5.54, 14.32, 3.35], [5.99, 5.64, 8.15], [2.54, 7.75, 4.45], [12.83, 11.34, 3.49], [0.2, 5.54, 4.75], [11.68, 13.42, 10.22], [3.01, 0.9, 5.15], [11.02, 9.33, 8.94], [10.02, 5.51, 3.16], [8.99, 14.16, 2.65], [12.55, 1.78, 12.29], [8.02, 6.8, 5.2], [10.22, 3.59, 14.57], [8.21, 11.56, 10.87], [2.99, 7.62, 8.0], [6.09, 12.47, 1.84], [8.95, 6.21, 10.47], [9.13, 13.3, 6.23]], "S": [[8.15, 12.12, 2.66], [0.85, 6.98, 8.04], [3.8, 5.62, 8.56], [5.46, 13.41, 5.43], [2.66, 11.89, 0.48], [1.6, 5.89, 11.25], [12.21, 2.57, 14.36], [2.48, 5.55, 4.72], [4.73, 2.24, 6.03], [7.34, 1.02, 3.16]], "Se": [[8.05, 9.1, 5.82], [7.05, 7.49, 9.42], [5.89, 13.98, 14.6], [8.04, 6.84, 2.83], [10.3, 5.87, 14.0], [9.94, 3.3, 2.32], [8.26, 0.86, 7.15], [6.03, 5.7, 5.8], [10.65, 14.25, 4.31], [9.79, 14.41, 0.36], [13.9, 4.88, 2.67], [14.35, 0.36, 12.88], [9.8, 5.26, 5.53], [2.44, 8.94, 13.35], [7.19, 9.85, 12.16], [13.78, 6.69, 13.65], [2.52, 11.51, 4.07], [7.6, 13.74, 11.54], [10.82, 7.57, 10.73], [14.21, 9.07, 10.68], [10.7, 0.77, 11.24], [7.5, 11.26, 8.63], [1.36, 3.54, 14.32], [13.57, 1.25, 2.49], [0.13, 8.13, 4.61], [5.95, 10.23, 1.05], [3.54, 9.08, 9.8], [3.74, 8.87, 6.14], [1.37, 2.7, 5.39], [3.23, 8.31, 2.26]], "Te": [[4.85, 14.39, 9.06], [10.06, 9.43, 0.17], [10.61, 9.77, 2.83], [10.71, 11.34, 11.54], [13.41, 3.69, 10.79], [11.56, 13.28, 7.66], [8.29, 2.8, 13.05], [14.49, 13.66, 5.63], [1.87, 12.49, 11.13], [5.0, 3.53, 1.29], [13.42, 11.24, 13.59], [11.8, 8.06, 6.66], [14.16, 9.75, 1.66], [3.63, 1.3, 2.28], [12.03, 2.72, 5.84], [0.48, 10.96, 7.55], [13.72, 13.37, 1.81], [13.61, 4.64, 6.95], [12.18, 6.87, 2.55], [4.32, 5.98, 12.62], [9.35, 4.19, 8.92], [2.28, 14.06, 7.62], [6.48, 6.51, 14.21], [6.72, 3.52, 9.44], [4.23, 1.5, 12.23], [1.09, 1.38, 9.22]]}}, "density": {"method": "The volume that VASP's r²SCAN+rVV10 gave after the learned potential's quench.", "known_error": "It was about 4% under the measured density in 32 chalcogenide glasses and films.", "g_per_cm3": 4.52}, "thermal_conductivity": {"method": "Calculated by the harmonic theory of Allen and Feldman, in r²SCAN+rVV10 without spin, by our plane-wave PAW DFT code. That relaxed the cell's atoms again at its volume, to 0.003 eV/Å, and found its force constants by perturbation theory, at 300 eV and Γ. They were interpolated to 4×4×4 wavevectors, with the long-ranged forces of the Born charges. A mode's diffusivity sums its couplings to the others by the heat flux, and we gave that sum's delta function a Gaussian's standard deviation of 0.4 meV, which is four spacings of the lower half of the modes. The modes have Bose–Einstein statistics, and the structure is frozen at every temperature. Anharmonicity, the long free paths of sound waves, any electrons' heat and a film's interfaces are left out.", "known_error": "It usually reads low, and it failed its check on changes. For about 35 chalcogenide glasses and films at room temperature, it gave a median of about 0.75 of the measured value, and 0.6 to 1.15 for eight in ten. Most bulk selenides read about 0.7, as did Ge₂Sb₂Te₅, the best-measured film, while one laboratory's films and two Te-rich glasses mostly read high. It followed the changes among bulk Ge–Ga–Se glasses, but among like tellurides it did worse than assuming none. Other temperatures are unchecked, and many such glasses soften or crystallise below 600 K.", "at_300_k_w_per_m_k": 0.133, "along_x_y_and_z_at_300_k_w_per_m_k": [0.112, 0.127, 0.16], "by_temperature_w_per_m_k": {"100 K": 0.121, "150 K": 0.128, "200 K": 0.131, "250 K": 0.132, "300 K": 0.133, "400 K": 0.134, "500 K": 0.134, "600 K": 0.134}}, "dielectric_response": {"method": "Perturbation theory in r²SCAN+rVV10 by our DFT code, on one shifted k-point, with the ions' part from the harmonic modes at Γ. One soft mode can dominate that part in a cell.", "known_error": "These weren't checked against measurements, and defect levels in a quenched cell's gap can inflate them. In 99 chalcogenide cells the electronic constant was a median 6% above that of a method in VASP, and the static one 9%.", "electronic_dielectric_constant": 9.25, "static_dielectric_constant": 15.0, "mean_born_charges_e": {"Ge": 2.22, "S": -1.8, "Se": -1.41, "Te": -0.58}}, "run_times": ["r²SCAN+rVV10 relaxation, perturbation theory with a field and Allen–Feldman sums in our DFT code (100 atoms): 1,034 s on 16 vCPUs (AMD EPYC)."]}